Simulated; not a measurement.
{"formula": "LiRh2Be2", "space_group": "P4/mbm", "property": "relaxed structure and formation energy", "method": {"name": "r²SCAN", "program": "dft", "known_error": "On alloys and other crystals with few anions or none in our tests, it missed measured formation enthalpies by 0.05 eV per atom and volumes by 1.5% on average. Its competing phases and elements may have used any of our builds. Put on one zero, their energies agreed within 0.13 meV per atom in nine of ten, but about one magnetic run in fifty ended in another state."}, "notes": ["A learned potential took the relaxation's first steps, and DFT finished it. No distortion of lower symmetry was looked for, except any that an order of spins or orbitals brings, so the crystal may be unstable against one.", "The hull is built from a list of measured and predicted phases of these elements, in the same method. Most of those were relaxed by a learned potential and then loosely by DFT, which in a few left the potential's cell as it was.", "In our tests the cohesive energies of 22 transition metals missed by 0.4 eV per atom on average, and a compound carries its elements' errors in proportion.", "The states at the Fermi level are averaged over about 0.1 eV.", "The formation energy is relative to bcc Li, fcc Rh and hcp Be.", "Our list of phases has no other structure of this formula, so none was compared."], "structure": {"cell": {"a": 6.08, "c": 2.913}, "sites": [["Li", "2a", 0, 0, 0], ["Rh", "4h", 0.1684, 0.6684, 0.5], ["Be", "4g", 0.374, 0.874, 0]], "relaxed_in": "r²SCAN", "before_relaxation": {"source": "a calculated one from the Open Quantum Materials Database", "space_group": "P4/mbm", "cell": {"a": 6.124, "c": 2.928}, "sites": [["Li", "2a", 0, 0, 0], ["Rh", "4h", 0.1679, 0.6679, 0.5], ["Be", "4g", 0.3737, 0.8737, 0]]}}, "values": {"formation_energy_eV_per_atom": -0.521, "energy_above_hull_meV_per_atom": 0, "cohesive_energy_eV_per_atom": 4.53, "band_gap_eV": 0.0, "states_at_fermi_level_per_eV_per_atom": 0.3, "unenhanced_sommerfeld_coefficient_mJ_per_K2_per_mol_of_atoms": 0.7, "density_g_per_cm3": 7.12, "volume_Å3_per_atom": 10.77, "magnetic_order": "none", "dimensions_of_bonding": 3, "is_polar": false, "nearest_neighbours_Å": {"Be–Be": 2.17, "Rh–Be": 2.29, "Li–Be": 2.4}, "neighbours": {"Li": "4 Be at 2.40 Å, 8 Rh at 2.69 Å and 2 Li at 2.91 Å", "Rh": "6 Be (2 at 2.29 and 4 at 2.32 Å), 4 Li at 2.69 Å and 3 Rh (1 at 2.90 and 2 at 2.91 Å)", "Be": "1 Be at 2.17 Å, 6 Rh (2 at 2.29 and 4 at 2.32 Å) and 2 Li at 2.40 Å"}, "lowest_mixture_of_other_formulas": [{"formula": "LiRh3Be4", "space_group": "Cmmm", "share_of_atoms": 0.64, "formation_energy_eV_per_atom": -0.592, "structure_is_from": "our own calculations"}, {"formula": "Li3Rh2", "space_group": "P4_132", "share_of_atoms": 0.2, "formation_energy_eV_per_atom": -0.186, "structure_is_from": "our own calculations"}, {"formula": "RhBe", "space_group": "Pm-3m", "share_of_atoms": 0.16, "formation_energy_eV_per_atom": -0.631, "structure_is_from": "the Materials Project"}], "energy_above_that_mixture_meV_per_atom": -4}, "notes_on_the_results": {"notes": ["The relaxed crystal is itself among the listed phases, one from OQMD.", "No lower state came from starting with parallel spins.", "Its electrons could fill whole bands, but these overlap the next by at least 1.20 eV."]}, "run_times": {"relaxation_and_ground_state": ["The learned potential PET-MAD, first guess at the structure, which DFT may not use (10 atoms): 10 s on 4 vCPUs (Intel Xeon).", "r²SCAN single point, 5 runs (10 atoms): from 8 s (300 k-points, light settings) to 16 s (792 k-points) on 4 vCPUs (Intel Xeon), summing to 63 s.", "r²SCAN relaxation (10 atoms, 350 k-points, 5 steps): 18 s on 4 vCPUs (Intel Xeon).", "r²SCAN single point with band energies (10 atoms, 400 k-points, bands at 213 k-points): 6 s on 16 vCPUs (Intel Xeon).", "Together these used 7.7 vCPU-minutes."]}}